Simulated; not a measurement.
{"material": "amorphous SiO₂/largely crystalline HfO₂ with an oxide layer of 75% Ga and 25% Sc", "family": "dipole layers between amorphous silica and largely crystalline hafnia", "design": {"dopant": "Sc", "codopant": "Ga", "share": 75}, "added_cations_1e14_per_cm2": {"Ga": 5.44, "Sc": 1.81}, "method": "Learned potentials made this structure. NEP89 quenched the two films, and PET-MAD relaxed them, and then, with every mass set to 25 u, melted the middle of the stack at 5000 K, held it at 3200 K for 4.5 ps, cooled it to 1400 K in 9 ps and then to 100 K, and relaxed it. r²SCAN at 500 eV (PAW, Γ point, dipole correction) then relaxed it for up to 12 steps, towards 0.12 eV/Å. Atoms tagged 0 stayed where the potentials put them, and those tagged 2 moved as one body. The undoped stacks' and crystalline oxides' values were calculated beforehand in the DFT code, with the same PAW files. A threshold shift is the vacuum step of a blank, which is the same stack with a layer of HfO₂, less this stack's.", "check_against_measurements": "This method missed its check: for six elements, differences between mean shifts were 0.32 V off, where 0.25 was allowed and predicting no change gives 0.44. That supports a large change's direction, and not its size. The other quantities are unchecked. No measured shift was compared for Ga. Measured with Sc alone, in other stacks: −0.05 V for a whole film of its oxide, with fixed charge taken out (Adachi et al., ECS Transactions 11(4), 157, 2007).", "limits": "There is no silicon channel, gate metal or fixed charge, and the layer was put at the interface by hand. The potentials have no explicit long-range electrostatics. PET-MAD's energies favour large dipoles more than r²SCAN's do, so it probably exaggerates differences between layers. The slab's free faces can set its gap. The melt's height is fixed by an assumed volume for each oxide, which the added thickness mostly repeats.", "note": "This is one small glass. Its step scatters from glass to glass by 0.6 to 1.2 V, depending on the layer, so only the mean of many is a prediction. A state's shares are as the DFT code divides it among the atoms, and another division would give other shares.", "zero_of_the_shifts": "The blank only adds HfO₂ to HfO₂, which should shift nothing, yet its vacuum step lies 0.26 ± 0.05 V from that of the stack with no layer, for an unknown cause. So the zero of these shifts is unsure by about that much, and those from the blank were mostly more negative than the measured ones.", "threshold_shift_of_all_cells_V": {"mean": 0.043, "standard_error": 0.068, "cells": 127, "mean_from_the_stack_with_no_layer": 0.308}, "r2SCAN": {"vacuum_step_hafnia_less_silica_eV": -1.367, "slab_gap_eV": 3.711, "highest_filled_state_shares": {"O": 0.95, "Si": 0.0, "Hf": 0.05, "Ga": 0.0, "Sc": 0.0}, "lowest_empty_state_shares": {"O": 0.53, "Si": 0.01, "Hf": 0.17, "Ga": 0.27, "Sc": 0.02}, "threshold_shift_V": 0.313, "largest_force_left_eV_per_angstrom": 0.11, "dopants": {"Ga": {"effective_coordination_number": 3.91, "oxygen_bond_angstrom": 1.852, "share_of_its_oxygens_on_Si": 0.11, "share_of_its_oxygens_on_Hf": 0.84}, "Sc": {"effective_coordination_number": 4.87, "oxygen_bond_angstrom": 2.084, "share_of_its_oxygens_on_Si": 0.27, "share_of_its_oxygens_on_Hf": 0.82}}, "Si_O_Si_bridges": 46, "oxygens_on_one_Si": 4, "O_O_bonds": 0}, "structure_from_the_learned_potentials": {"cell_angstrom": [10.5, 10.5, 29.0], "elements": "O Si O O O Si Si Si Si O O Si O O Si O O Si O O O Si O O O O O Si Si Si O O O O O Si O Si O Si O O O Si Si O O O Si Si O O Si O Si O O O O O O Si O O Si O O O O O O Si Hf O O Hf O Hf O Hf O O Hf O Hf O O O O O Hf Hf Hf O O Hf O O O Hf O Hf O Hf O O O O Hf Hf Hf Hf O Hf O O O Hf O O O O O Hf O Hf O O O O Hf O O O O Hf O O O O O Hf O O Ga Ga Ga O O Sc O O Sc O O O O Ga O O Ga O O Ga", "tags": "00010110100001111010110111100011010001011100000110011110100001100101011122221121112222111111222122112222111122111222211221212211111221112122221111111111111111111111", "positions_angstrom": [[9.705, 2.914, 5.436], [5.353, 4.503, 6.847], [2.316, 9.972, 5.961], [6.313, 3.931, 10.923], [0.91, 6.389, 7.776], [9.239, 6.378, 11.89], [5.156, 1.06, 11.774], [0.956, 6.766, 6.177], [1.619, 7.303, 11.75], [6.154, 0.969, 8.042], [7.594, 1.298, 5.874], [10.492, 2.656, 8.586], [0.578, 3.699, 7.491], [7.566, 8.672, 10.348], [5.376, 3.814, 12.257], [1.555, 7.348, 10.13], [2.309, 10.162, 10.271], [9.18, 1.547, 6.213], [5.252, 9.65, 9.862], [6.654, 5.392, 6.467], [1.227, 3.761, 11.811], [2.488, 10.164, 11.888], [1.204, 1.643, 8.964], [1.369, 0.645, 12.528], [8.011, 6.986, 12.629], [2.556, 6.052, 12.154], [9.21, 4.653, 12.17], [7.882, 5.614, 7.473], [3.874, 9.891, 6.497], [2.011, 6.292, 8.962], [0.154, 6.967, 12.36], [6.372, 6.34, 10.032], [5.508, 2.968, 6.33], [5.248, 6.201, 15.487], [10.183, 0.298, 5.863], [0.75, 9.684, 6.426], [4.953, 0.424, 5.795], [7.725, 7.216, 9.722], [9.308, 1.839, 7.811], [2.494, 4.646, 11.348], [10.27, 0.05, 10.542], [3.865, 3.947, 11.706], [0.666, 5.363, 5.354], [6.073, 1.426, 6.477], [3.725, 6.947, 6.66], [9.153, 5.271, 6.628], [5.13, 4.514, 8.468], [2.279, 4.896, 9.742], [10.19, 3.451, 11.489], [10.303, 4.247, 6.17], [4.221, 5.457, 6.202], [9.937, 3.397, 9.907], [0.996, 0.079, 9.417], [9.559, 10.142, 13.202], [6.317, 4.779, 9.563], [3.804, 10.355, 8.061], [9.694, 2.097, 12.206], [2.442, 7.147, 5.724], [4.506, 8.368, 6.422], [0.769, 9.697, 8.059], [0.193, 8.203, 5.96], [6.212, 9.2, 11.102], [5.473, 2.286, 12.763], [7.91, 7.113, 8.123], [4.909, 0.551, 9.011], [2.195, 8.651, 12.406], [7.689, 4.542, 8.694], [4.718, 1.592, 10.247], [3.37, 6.848, 8.256], [3.92, 0.191, 12.356], [9.083, 6.507, 10.296], [10.29, 0.562, 12.117], [0.873, 6.506, 23.207], [0.864, 2.504, 21.639], [0.873, 5.029, 21.823], [4.371, 1.252, 23.22], [9.625, 3.776, 19.875], [0.49, 7.149, 19.665], [2.622, 5.355, 23.64], [1.842, 1.337, 16.707], [1.006, 0.967, 18.759], [7.87, 3.116, 15.088], [6.12, 3.915, 22.113], [6.123, 0.103, 23.646], [0.869, 1.248, 23.219], [7.869, 10.282, 21.825], [10.063, 8.047, 15.362], [10.401, 2.794, 16.972], [3.125, 9.038, 19.89], [4.269, 5.451, 18.357], [6.935, 1.496, 19.174], [4.348, 10.04, 18.58], [7.871, 6.504, 23.21], [4.367, 7.752, 21.632], [0.871, 10.284, 21.818], [7.789, 4.739, 19.107], [2.62, 2.545, 23.594], [7.866, 2.505, 21.634], [8.6, 0.52, 18.998], [0.871, 2.826, 19.418], [6.123, 7.795, 23.587], [7.87, 1.253, 23.218], [4.372, 10.28, 21.831], [2.621, 3.913, 22.118], [9.701, 8.822, 20.005], [0.508, 10.434, 16.249], [10.254, 5.837, 16.777], [2.305, 6.422, 19.73], [6.12, 9.167, 22.115], [9.62, 9.169, 22.104], [6.23, 4.439, 15.654], [1.168, 4.206, 16.013], [8.252, 8.43, 17.641], [4.371, 6.5, 23.215], [2.614, 7.798, 23.585], [9.613, 2.549, 23.596], [7.866, 7.755, 21.625], [4.196, 3.447, 18.692], [7.678, 2.815, 17.914], [9.622, 5.36, 23.637], [4.37, 5.028, 21.824], [6.481, 6.394, 19.594], [9.621, 7.8, 23.575], [4.151, 7.105, 19.656], [4.367, 2.501, 21.634], [2.619, 9.166, 22.11], [2.325, 6.158, 16.15], [5.016, 3.452, 16.814], [6.222, 0.091, 17.672], [9.135, 6.33, 19.406], [8.527, 6.847, 16.246], [9.622, 0.105, 23.635], [6.121, 5.353, 23.638], [7.411, 5.349, 17.217], [2.596, 3.635, 20.071], [7.696, 7.962, 19.563], [2.616, 0.103, 23.638], [7.883, 5.704, 14.748], [7.87, 5.032, 21.822], [0.873, 7.754, 21.621], [6.118, 2.546, 23.589], [9.619, 3.917, 22.119], [2.24, 3.178, 17.785], [4.415, 8.019, 17.82], [0.903, 7.303, 16.432], [8.715, 2.183, 16.484], [4.056, 6.488, 16.8], [6.195, 3.633, 19.84], [5.641, 8.199, 12.231], [6.371, 7.083, 13.683], [3.347, 0.173, 17.051], [0.804, 8.221, 18.016], [10.145, 10.028, 18.31], [5.833, 4.746, 13.486], [6.067, 9.128, 19.957], [2.11, 2.646, 15.274], [8.492, 0.368, 15.937], [7.214, 9.631, 16.52], [4.802, 1.478, 19.153], [7.178, 8.275, 15.284], [9.836, 9.87, 14.95], [0.108, 4.339, 14.435], [6.504, 0.163, 11.795], [8.884, 4.297, 14.085]]}, "structure_after_r2SCAN": {"cell_angstrom": [10.5, 10.5, 29.0], "elements": "O Si O O O Si Si Si Si O O Si O O Si O O Si O O O Si O O O O O Si Si Si O O O O O Si O Si O Si O O O Si Si O O O Si Si O O Si O Si O O O O O O Si O O Si O O O O O O Si Hf O O Hf O Hf O Hf O O Hf O Hf O O O O O Hf Hf Hf O O Hf O O O Hf O Hf O Hf O O O O Hf Hf Hf Hf O Hf O O O Hf O O O O O Hf O Hf O O O O Hf O O O O Hf O O O O O Hf O O Ga Ga Ga O O Sc O O Sc O O O O Ga O O Ga O O Ga", "tags": "00010110100001111010110111100011010001011100000110011110100001100101011122221121112222111111222122112222111122111222211221212211111221112122221111111111111111111111", "positions_angstrom": [[9.705, 2.914, 5.436], [5.353, 4.503, 6.847], [2.316, 9.972, 5.961], [6.308, 3.9, 10.9], [0.91, 6.389, 7.776], [9.238, 6.39, 11.852], [5.119, 1.05, 11.778], [0.956, 6.766, 6.177], [1.617, 7.29, 11.748], [6.154, 0.969, 8.042], [7.594, 1.298, 5.874], [10.492, 2.656, 8.586], [0.578, 3.699, 7.491], [7.562, 8.682, 10.334], [5.361, 3.801, 12.223], [1.559, 7.344, 10.131], [2.282, 10.159, 10.281], [9.18, 1.547, 6.213], [5.258, 9.651, 9.836], [6.654, 5.392, 6.467], [1.213, 3.749, 11.8], [2.448, 10.152, 11.896], [1.204, 1.643, 8.964], [1.294, 0.597, 12.53], [7.99, 6.989, 12.56], [2.545, 6.032, 12.148], [9.184, 4.668, 12.105], [7.882, 5.614, 7.473], [3.874, 9.891, 6.497], [2.011, 6.292, 8.962], [0.15, 6.966, 12.348], [6.389, 6.327, 10.04], [5.508, 2.968, 6.33], [5.171, 6.219, 15.383], [10.183, 0.298, 5.863], [0.75, 9.684, 6.426], [4.953, 0.424, 5.795], [7.731, 7.221, 9.72], [9.308, 1.839, 7.811], [2.48, 4.633, 11.333], [10.235, 0.064, 10.493], [3.855, 3.935, 11.665], [0.666, 5.363, 5.354], [6.073, 1.426, 6.477], [3.725, 6.947, 6.66], [9.153, 5.271, 6.628], [5.13, 4.514, 8.468], [2.26, 4.892, 9.733], [10.174, 3.46, 11.472], [10.303, 4.247, 6.17], [4.221, 5.457, 6.202], [9.934, 3.409, 9.891], [0.986, 0.082, 9.406], [9.431, 10.138, 13.094], [6.321, 4.772, 9.558], [3.804, 10.355, 8.061], [9.672, 2.104, 12.176], [2.442, 7.147, 5.724], [4.506, 8.368, 6.422], [0.769, 9.697, 8.059], [0.193, 8.203, 5.96], [6.205, 9.201, 11.078], [5.442, 2.284, 12.755], [7.91, 7.113, 8.123], [4.909, 0.551, 9.011], [2.198, 8.632, 12.412], [7.689, 4.542, 8.694], [4.691, 1.578, 10.25], [3.37, 6.848, 8.256], [3.868, 0.208, 12.37], [9.111, 6.533, 10.26], [10.227, 0.558, 12.064], [0.715, 6.544, 23.06], [0.707, 2.541, 21.492], [0.715, 5.067, 21.676], [4.213, 1.29, 23.072], [9.472, 3.837, 19.742], [0.34, 7.217, 19.502], [2.465, 5.393, 23.492], [1.685, 1.421, 16.552], [0.867, 1.043, 18.616], [7.766, 3.166, 14.972], [5.963, 3.953, 21.966], [5.965, 0.141, 23.498], [0.712, 1.286, 23.072], [7.711, 10.32, 21.678], [9.962, 8.094, 15.252], [10.276, 2.86, 16.831], [2.976, 9.098, 19.74], [4.132, 5.514, 18.223], [6.77, 1.555, 19.0], [4.17, 10.118, 18.415], [7.714, 6.542, 23.063], [4.21, 7.79, 21.484], [0.713, 10.322, 21.67], [7.644, 4.808, 19.01], [2.462, 2.583, 23.446], [7.708, 2.543, 21.486], [8.439, 0.587, 18.83], [0.716, 2.891, 19.27], [5.966, 7.832, 23.44], [7.712, 1.291, 23.07], [4.214, 10.318, 21.683], [2.463, 3.951, 21.97], [9.553, 8.888, 19.86], [0.345, 10.519, 16.12], [10.183, 5.926, 16.75], [2.152, 6.49, 19.568], [5.963, 9.204, 21.968], [9.462, 9.207, 21.956], [6.149, 4.466, 15.605], [1.082, 4.302, 15.906], [8.119, 8.514, 17.52], [4.214, 6.537, 23.067], [2.457, 7.835, 23.437], [9.456, 2.587, 23.448], [7.709, 7.792, 21.477], [4.043, 3.509, 18.563], [7.536, 2.884, 17.753], [9.464, 5.398, 23.49], [4.212, 5.066, 21.677], [6.328, 6.463, 19.466], [9.464, 7.838, 23.427], [4.004, 7.177, 19.508], [4.21, 2.539, 21.487], [2.462, 9.204, 21.962], [2.235, 6.245, 16.003], [4.881, 3.489, 16.702], [6.056, 0.152, 17.51], [8.977, 6.405, 19.28], [8.447, 6.91, 16.174], [9.464, 0.143, 23.488], [5.964, 5.391, 23.491], [7.302, 5.43, 17.129], [2.447, 3.682, 19.93], [7.539, 8.034, 19.429], [2.459, 0.141, 23.491], [7.806, 5.766, 14.688], [7.713, 5.07, 21.675], [0.716, 7.792, 21.474], [5.96, 2.584, 23.441], [9.461, 3.955, 21.971], [2.091, 3.262, 17.643], [4.297, 8.096, 17.671], [0.816, 7.383, 16.319], [8.601, 2.221, 16.362], [3.959, 6.559, 16.661], [6.042, 3.678, 19.695], [5.601, 8.195, 12.173], [6.328, 7.076, 13.616], [3.178, 0.235, 16.884], [0.681, 8.326, 17.883], [10.006, 10.1, 18.182], [5.817, 4.757, 13.424], [5.912, 9.194, 19.811], [1.976, 2.733, 15.129], [8.338, 0.424, 15.8], [7.066, 9.688, 16.384], [4.65, 1.536, 19.005], [7.093, 8.314, 15.17], [9.678, 9.902, 14.848], [-0.01, 4.483, 14.365], [6.465, 0.155, 11.797], [8.775, 4.359, 14.004]]}, "run_times": ["melt and quench of 2 cells with the learned potential PET-MAD, 64 runs (164 atoms): 2,055 to 5,384 s each on 4 vCPUs (AMD EPYC, Intel Xeon).", "r²SCAN relaxation, 128 runs (164 atoms): 103 to 858 s each on 16 vCPUs (AMD EPYC, Intel Xeon).", "HSE06 single point, 4 runs (164 atoms): 388 to 704 s each on 16 vCPUs (AMD EPYC, Intel Xeon)."]}